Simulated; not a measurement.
{"title": "A matched pair for the selective deposition of Ru: Ru(tmm)(CO)₃, with no inhibitor, on NiAl(110) and on SiO₂", "precursor": "Ru(tmm)(CO)₃ [tricarbonyl(trimethylenemethane)ruthenium]", "co-reactant": "H₂ [hydrogen]", "series": ["Selective deposition: Ru(tmm)(CO)₃ [tricarbonyl(trimethylenemethane)ruthenium], with no inhibitor, on two surfaces. The first is each member in turn, and the second is amorphous SiO₂ with 4.1 OH per nm²", "Selective deposition: each precursor, with no inhibitor, on two surfaces. The first is bare NiAl(110), and the second is amorphous SiO₂ with 4.1 OH per nm²"], "method": "Plane-wave PAW DFT, on periodic slabs. Learned potentials quenched any glass and proposed the poses and paths, and r²SCAN+rVV10 refined the lowest, so it gives the structures, bond lengths and charges. The other functionals' energies are single points on those structures, with hybrids only where the slab has a gap. A lower pose or path may exist, and only a few sorts of first reaction were searched.", "known_errors": "Such calculations failed our test of whether they predict a measured selectivity. A kinetic rule, which we fixed beforehand, turned their energies into a call of growth on one surface, on the other, or with no selectivity. It was right for 22 of 50 published cases (44%), where always saying “no selectivity” is right for 25. Of the 25 selective cases it got 6 and had 3 backwards, and it called 9 of the other 25 selective. Where all the functionals agreed it was right for 19 of 38. On 24 further cases it got 11, as does that same guess. This tests the slabs, the energies and that rule together, and says nothing of any one energy's accuracy. The simpler comparisons of rates that are given here weren't tested themselves, and neither they nor the methods' agreement should be read as a forecast of whether or where a film grows. Each surface is one small, ideal patch, which is taken to stay as it is. A rate is that of the most reactive site that was found, however scarce, so a face with few such sites can seem as reactive as one with many. Steps, grain boundaries, dirt, later reactions, the precursor's decomposition in the gas and the growth of nuclei are left out, so a ratio of first steps' rates isn't a film's selectivity. This method's transition states missed our check against measurements: r²SCAN+rVV10 put 18 of 19, mostly of small molecules on silicon and metals, lower against the gas than experiments do, and was off by 0.38 eV on average (76% of their mean size, or 3.7 decades in a rate at 250 °C), and rev-vdW-DF2 by 0.30 eV (59%). A second check judged r²SCAN+rVV10's mean errors by pass marks that we fixed beforehand. Its measurements are mostly of small molecules, and its desorptions mostly of weakly bound ones, near 200 K. The 55 free-energy barriers to desorption from metals were 22% off, mostly too high, which passes, but is no better than guessing one value for all (rev-vdW-DF2 was 30% off, mostly too low, and misses). Without Au and Ag r²SCAN+rVV10's error is 32%, which would miss. The 31 on bare oxides and graphite were 18% off, which passes (rev-vdW-DF2 was 29% off, and misses). The 20 prefactors of desorption were 1.5 decades off, mostly too high, which only just passes, but is no better than guessing one value for all. The 16 free-energy barriers to a first reaction on metals were 26% off, mostly too low, which misses (rev-vdW-DF2 was 26% off, mostly too low, and misses). The 14 free-energy barriers to a layer's decomposition on metals were 51% off, mostly too high, which misses, and is no better than guessing one value for all (rev-vdW-DF2 was 50% off, and misses). The worst was four times too high, in a perfect layer that left its fragments no free site, and 3 more layers gave no value. The 10 chances that a precursor reacts at a collision were 4.2 decades off, too high in 8, which misses, and is no better than guessing one value for all (rev-vdW-DF2 was 4.0 decades off, too high in 8, and misses). About half of those references are our estimates from the dose that saturates a face, whereas the calculation is for its best site. The 12 chances that H₂ or CH₄ reacts at a collision with a metal were 1.6 decades off, too high in 12, which passes (rev-vdW-DF2 was 1.0 decades off, too high in 10, and passes). The 43 full layers' densities were 27% off, which misses. On metals the outcome was right for 42 of 43 molecules that react on heating, and 18 of 27 that leave whole, which misses. Another 5 of its slowest cases hadn't ended. No rate was checked for a precursor of Mo, Ru or Hf, on a native oxide, or for any precursor on a layer. The SiO₂ slab isn't in its lowest form. The values here count from the slab as it was prepared, unless they say otherwise.", "definitions": "Energies are electronic ones, in eV, with no zero-point term. A binding energy, a top and a reaction energy count from the surface and the molecule apart, and are negative where they lie lower. A reaction's top is its highest saddle, or what stands in for one, and its products may lie higher still. Its barrier is that top above the whole molecule's bound state, as it's given. No barrier was searched between that state and the gas or a path's start, so the desorption barrier is taken as the binding's size. A reaction's values are those of the site where its path was followed, and its product may lie lower at another. A table of the fastest reaction's rates takes each method's own fastest at each temperature. A star marks what is bound to the surface, and ·H a molecule or ligand that has taken up a hydrogen.", "rates": {"about": "Rates are by transition-state theory, from each named method's energies on r²SCAN+rVV10's structures, with a value for each temperature. The spread is the range of the methods' logarithms. rev-vdW-DF2 and optB88-vdW are close kin, so their agreement shows little. Gases are ideal, with their translation, rigid rotation, symmetry number and spin. Calculated vibrations are r²SCAN+rVV10's harmonic ones, of the whole molecule and of the surface's light atoms that it engages. A small imaginary one counts as real, and any under 50 cm⁻¹ is raised to that. Estimated vibrations come from a rule of ours, which turns a gas's rigid motions into soft vibrations and is fitted to calculated ones, so their prefactors are only typical ones. On 919 calculated states, most of them outside that fit, it misses the free energy's thermal part by 12% on average (about 13-fold in a rate at 280 °C), and by far more with bulky ligands, so it's shifted to match a like calculated state where there is one. Where H₂ meets a precursor's fragment, the estimate for a top or an added product is instead the median of the like calculated ones, which misses those by 7% on average. Every site is taken to cover 0.2 nm², to match the calculated one, to ignore its neighbours and to trap each molecule that strikes it while it's empty. Desorption follows from that by detailed balance. “At once” marks a constant over kT/h, about 10¹³ s⁻¹, where this theory fails and no spread is given. A reaction's rate is how fast an unreacted site is converted for good, if that were its only reaction. A product can fall back until its by-product leaves, or until a further step uses it up, which is assumed to take a second. Only the time that a site spends unreacted is counted, so a rate can exceed that step's. An H atom that splits off an arriving molecule on a metal is assumed not to return. The rate includes the wait for a molecule, so it can't exceed the collisions, and methods that all reach that limit may still differ on the barrier. Tunnelling, other conformers and a weakly bound molecule's free gliding are left out, so the spread isn't the whole error. These are single steps on an ideal face, and not rates of growth.", "celsius": [150, 250, 350], "pressures_Pa": {"precursor": 10, "co-reactant": 100}}, "surfaces": {"NiAl(110)": {"is": "bare NiAl(110)", "work_function_eV": {"r²SCAN+rVV10": 4.87}}, "SiO₂": {"is": "amorphous SiO₂ with 4.1 OH per nm²", "note": "This is one patch of 1.5 nm² of one glass, whose sites differ from each other and from other patches'. It has strained small rings, and hollows about 5 Å deep.", "its_form_here": "These are the values of another form of the surface, 0.02 eV below the prepared one in r²SCAN+rVV10, to which it relaxed once a molecule was taken off.", "slab's_band_edges_from_the_vacuum_eV": {"r²SCAN+rVV10": {"highest_filled": -7.92, "lowest_empty": -1.73}, "HSE06-D3(BJ)": {"highest_filled": -8.86, "lowest_empty": -1.55}}}}, "precursor_on_the_clean_surfaces": {"NiAl(110)": {"cell": "0.92 nm², 64 atoms before the gas, 3×3 k-points and 540 eV", "doubts": ["Some of these results are doubtful; see the notes after them."], "whole_molecule": {"held_by": "4 bonds between its C and the face's Ni, 1 bond between its O and the face's Al, 2 bonds between its Ru and the face's Al, 2 bonds between its C and the face's Al and 2 bonds between its Ru and the face's Ni", "shortest_distances_Å": {"its C to the face's Ni": 1.84, "its O to the face's Al": 1.97, "its Ru to the face's Al": 2.71}, "its_most_stretched_bond": "Ru–C, by 50%", "bader_charge_of_the_bound_molecule_e": -1.97, "binding_energy_eV": {"r²SCAN+rVV10": -1.71, "rev-vdW-DF2": -1.21, "optB88-vdW": -1.05, "spread": "0.66 eV (39%)"}, "vibrations": "calculated", "desorption": {"log10_prefactor_per_second_at_250_C": 19.4, "log10_rate_constant_per_second": {"r²SCAN+rVV10": [-1.1, 2.9, 5.5], "rev-vdW-DF2": [4.9, 7.7, 9.6], "optB88-vdW": [6.7, 9.2, 10.8], "spread": [7.8, 6.3, 5.3]}}}, "fastest_reaction_by_r²SCAN+rVV10_at_250_C": {"equation": "Ru(tmm)(CO)₃ → C₇H₅O₃Ru* + H*, by C–H scission", "doubts": ["Some of these results are doubtful; see the notes after them."], "sort": "scission of one of its C–H bonds", "lengths_at_its_top_Å": {"C–H, parting": 1.82}, "bader_charge_of_the_gas's_atoms_at_its_end_e": -2.91, "barrier_eV": {"r²SCAN+rVV10": 0.83, "rev-vdW-DF2": 0.8, "optB88-vdW": 0.85, "spread": "0.05 eV (6%)"}, "reaction_energy_eV": {"r²SCAN+rVV10": -1.42, "rev-vdW-DF2": -0.85, "optB88-vdW": -0.65, "spread": "0.77 eV (54%)"}, "vibrations": "calculated and estimated", "log10_prefactor_per_second_at_250_C": 13.4, "notes_on_the_results": {"doubts": ["By r²SCAN+rVV10 at 250 °C its H could return within a second, so its rate holds only if that H is carried off.", "Its reaction energy is that of a lower form of the product, to which no way was calculated."]}}, "log10_rate_of_the_fastest_reaction_per_site_per_second": {"r²SCAN+rVV10": [4.1, 4.2, 4.1], "rev-vdW-DF2": [4.2, 3.1, 2.3], "optB88-vdW": [4.2, 3.4, 0.8], "spread": [0.1, 1.1, 3.3]}, "other_reactions": [{"equation": "Ru(tmm)(CO)₃ → Ru(CO)₃* + tmm*", "doubts": ["Some of these results are doubtful; see the notes after them."], "r²SCAN+rVV10": {"reaction_energy_eV": -1.88}, "notes_on_the_results": {"doubts": ["One of its bonds parts where no saddle was located, so its saddle is that of another stage.", "Its saddle is very loose, or another motion's.", "Its reaction energy is that of a lower form of the product, to which no way was calculated."]}}, {"equation": "Ru(tmm)(CO)₃ → Ru(tmm)(CO)₂* + CO*", "doubts": ["Some of these results are doubtful; see the notes after them."], "r²SCAN+rVV10": {"reaction_energy_eV": -2.06}, "notes_on_the_results": {"doubts": ["Another proposed path, which might be lower, came to nothing in DFT.", "Its reaction energy is that of a lower form of the product, to which no way was calculated."]}}], "notes_on_the_results": {"doubts": ["The bound molecule has a bond far longer than in the gas (Ru–C, by 50%), so it's only loosely called whole. Its binding, and the barriers that count from it, are those of a molecule that has already opened or partly come apart."]}}, "SiO₂": {"cell": "1.45 nm², 101 atoms before the gas, 1×1 k-points and 540 eV", "whole_molecule": {"held_by": "1 hydrogen bond between its O and the face's H", "shortest_distances_Å": {"its O to the face's H": 2.04}, "bader_charge_of_the_bound_molecule_e": 0.04, "binding_energy_eV": {"rev-vdW-DF2": -0.73, "optB88-vdW": -1.06, "HSE06-D3(BJ)": -0.93, "ωB97M-V": -0.89}, "vibrations": "calculated", "desorption": {"log10_prefactor_per_second_at_250_C": 17.6, "log10_rate_constant_per_second": {"r²SCAN+rVV10": [8.8, 10.5, 11.6], "rev-vdW-DF2": [10.3, 11.7, 12.7], "optB88-vdW": [6.3, 8.5, 9.9], "HSE06-D3(BJ)": [7.9, 9.8, 11.0], "ωB97M-V": [8.4, 10.2, 11.4], "spread": [4.0, 3.2, 2.8]}}}, "fastest_reaction_by_r²SCAN+rVV10_at_250_C": {"equation": "O–H* + Ru(tmm)(CO)₃ → O–Ru(CO)₃(tmm·H)*", "doubts": ["Some of these results are doubtful; see the notes after them."], "sort": "addition of the face's O–H to its tmm ligand and its Ru", "lengths_at_its_top_Å": {"O–H, parting": 1.51, "H–C, forming": 1.3, "Ru–O, forming": 3.41}, "bader_charge_of_the_gas's_atoms_at_its_end_e": 0.73, "barrier_eV": {"r²SCAN+rVV10": 1.03, "rev-vdW-DF2": 0.96, "optB88-vdW": 0.96, "HSE06-D3(BJ)": 1.05, "ωB97M-V": 1.02, "spread": "0.09 eV (9%)"}, "reaction_energy_eV": {"r²SCAN+rVV10": -1.23, "rev-vdW-DF2": -1.05, "optB88-vdW": -1.39, "HSE06-D3(BJ)": -1.19, "ωB97M-V": -1.33, "spread": "0.34 eV (28%)"}, "vibrations": "calculated", "log10_prefactor_per_second_at_250_C": 12.0, "notes_on_the_results": {"doubts": ["By r²SCAN+rVV10 at 250 °C its product mostly falls back, so its rate rests on the assumed further step, and would be higher if that is quicker.", "Its reaction energy is that of a lower form of the product, to which no way was calculated."]}}, "log10_rate_of_the_fastest_reaction_per_site_per_second": {"r²SCAN+rVV10": [-3.4, -3.8, -5.5], "rev-vdW-DF2": [-4.3, -5.5, -6.9], "optB88-vdW": [-0.3, -2.2, -4.2], "HSE06-D3(BJ)": [-2.8, -4.1, -5.8], "ωB97M-V": [-3.0, -3.0]}, "other_reactions": [{"equation": "Ru(tmm)(CO)₃ → Ru(tmm)(CO)₂* + CO", "doubts": ["Some of these results are doubtful; see the notes after them."], "r²SCAN+rVV10": {"reaction_energy_with_the_by_product_in_the_gas_eV": 0.93}, "notes_on_the_results": {"doubts": ["Its saddle is very loose, or another motion's."]}}]}}, "co_reactant_on_the_clean_surface": {"NiAl(110)": {"cell": "0.92 nm², 64 atoms before the gas, 3×3 k-points and 510 eV", "whole_molecule": {"held_by": "2 bonds between its H and the face's Ni", "shortest_distances_Å": {"its H to the face's Ni": 1.59}, "its_most_stretched_bond": "H–H, by 18%", "bader_charge_of_the_bound_molecule_e": -0.07, "binding_energy_eV": {"r²SCAN+rVV10": -0.08, "rev-vdW-DF2": 0.09, "optB88-vdW": 0.17, "spread": "0.25 eV"}, "vibrations": "calculated", "desorption": {"log10_rate_constant_per_second": {"r²SCAN+rVV10": ["at once", "at once", "at once"], "rev-vdW-DF2": ["at once", "at once", "at once"], "optB88-vdW": ["at once", "at once", "at once"]}}}, "fastest_reaction_by_r²SCAN+rVV10_at_250_C": {"equation": "H₂ → H* + H*", "doubts": ["Some of these results are doubtful; see the notes after them."], "sort": "scission of its H–H bond", "lengths_at_its_top_Å": {"H–H, parting": 1.21}, "bader_charge_of_the_gas's_atoms_at_its_end_e": -0.9, "barrier_eV": {"r²SCAN+rVV10": 0.07, "rev-vdW-DF2": 0.11, "optB88-vdW": 0.14, "spread": "0.07 eV"}, "top_eV": {"r²SCAN+rVV10": -0.01, "rev-vdW-DF2": 0.2}, "reaction_energy_eV": {"r²SCAN+rVV10": -0.85, "rev-vdW-DF2": -0.57, "optB88-vdW": -0.46, "spread": "0.39 eV (46%)"}, "vibrations": "calculated", "log10_prefactor_per_second_at_250_C": 12.9, "notes_on_the_results": {"doubts": ["By r²SCAN+rVV10 at 250 °C its H could return within a second, so its rate holds only if that H is carried off.", "Its reaction energy is that of a lower form of the product, to which no way was calculated."]}}, "log10_rate_of_the_fastest_reaction_per_site_per_second": {"rev-vdW-DF2": [2.1, 2.5, 2.8], "optB88-vdW": [0.8, 1.5, 2.0]}}}, "comparison": {"about": "These are calculated steps on ideal slabs, and no forecast of whether or where a film grows, even where the methods agree. A rule that we built on such steps called 22 of 50 published cases of selective deposition rightly (44%), where always saying “no selectivity” gets 25. What follows comes from the same states as the rates above. The precursor's uptake is how often an empty site gains it for at least a second. Where the bound molecule stays that long, every collision is assumed to count, less any that a calculated saddle before that state turns back. Otherwise it's the collisions times the chance of its likeliest reaction that leaves its central atom there. It has a range where a product can fall back or carry that atom off, or where the whole molecule, if it ignored its neighbours, would fill most sites but leaves within a second, as the further step that uses that state up takes a second or no time. Where r²SCAN+rVV10 has a by-product leave within that second, its calculated exit is the further step, and gives no range.", "log10_of_the_precursor's_uptake_on_NiAl(110)_over_that_on_SiO₂": {"r²SCAN+rVV10": [7.6, 8.0, "7.0 to 9.6"], "rev-vdW-DF2": [8.5, "6.9 to 9.6", "5.7 to 11.0"], "optB88-vdW": [4.5, "3.9 to 5.6", "1.5 to 8.3"], "spread": [4.0, 4.1, 5.5]}, "at_250_C": "By r²SCAN+rVV10, on NiAl(110) the precursor is taken up by reacting (Ru(tmm)(CO)₃ → C₇H₅O₃Ru* + H*, by C–H scission), at about 10^4 s⁻¹. On NiAl(110) part of that reaction's way has no calculated top, so the rate may be too high. On NiAl(110) that holds only if the H that it loses doesn't return. On SiO₂ the precursor is taken up by reacting (O–H* + Ru(tmm)(CO)₃ → O–Ru(CO)₃(tmm·H)*), at about 10^-4 s⁻¹. Its calculated uptake is at least tenfold faster on NiAl(110) by all 3 methods."}, "run_times": {"about": "Measured hours of all the calculations that this pair draws on, most of which other records share. A card is a GPU.", "programs": ["dft", "dft", "PET-MAD-S 1.6.0", "dft-python", "simple-dftd3 1.7"], "r²SCAN+rVV10": {"core_hours": 1498.78, "card_hours": 0.11}, "rev-vdW-DF2": {"core_hours": 33.43}, "optB88-vdW": {"core_hours": 50.21}, "HSE06-D3(BJ)": {"core_hours": 5.19, "card_hours": 0.09}, "ωB97M-V": {"core_hours": 29.33, "card_hours": 0.23}, "searches, and other runs": {"core_hours": 218.48, "card_hours": 0.2}}}